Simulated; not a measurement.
{"material": "amorphous B₅₃N₂₆Si₂₁ at 2.115 g/cm³", "nominal_atomic_percent": {"B": 53.0, "N": 26.0, "Si": 21.0}, "how_its_cells_were_made": "Learned potentials (NEPs) cooled 6 melts of about 100 atoms (starting temperature 3000 to 3300 K) at 7.1 to 120 K/ps, at the stated density. Of several coolings of each, the amorphous one of lowest energy was annealed by the learned potential PET-MAD. The amorphous ones were 4 from NEP89. VASP, in r²SCAN+rVV10 without spin, then relaxed each glass's atoms at 0 K. Springs hindered gas molecules from forming while it was hot. The density is an input. So fast a quench leaves far more dangling bonds than a real film has, and the composition may really crystallise or unmix.", "cell": "Number 4 of 4. One cell's values scatter about the glass's.", "atoms_in_the_cell": {"B": 54, "N": 26, "Si": 21}, "structure": {"method": "A learned potential's quench, last relaxed in r²SCAN+rVV10 by our DFT code.", "cubic_cell_side_angstrom": 10.648, "positions_angstrom": {"B": [[9.46, 0.0, 6.72], [2.54, 10.63, 4.85], [3.03, 1.59, 4.29], [8.41, 2.79, 10.5], [1.99, 8.43, 8.86], [5.11, 10.31, 2.64], [6.88, 3.74, 2.18], [8.24, 0.06, 0.16], [4.24, 1.77, 5.53], [7.82, 1.08, 3.34], [10.12, 5.7, 3.02], [3.79, 10.0, 8.19], [2.63, 1.21, 5.96], [0.68, 3.12, 0.98], [8.73, 5.12, 5.57], [7.49, 5.39, 6.8], [9.39, 1.25, 10.47], [9.27, 6.11, 7.11], [7.86, 0.27, 1.89], [1.93, 5.77, 4.99], [9.22, 7.85, 2.7], [2.59, 2.63, 3.06], [1.46, 4.27, 2.0], [2.88, 6.27, 9.79], [0.95, 0.62, 1.81], [5.44, 8.92, 1.65], [0.07, 7.16, 4.44], [1.64, 4.13, 10.6], [5.73, 9.16, 10.54], [7.53, 9.19, 10.14], [6.03, 6.07, 7.53], [2.2, 8.38, 4.64], [0.96, 4.71, 6.75], [6.68, 7.96, 0.69], [0.44, 5.93, 0.69], [3.65, 4.76, 3.62], [8.39, 3.9, 1.18], [9.34, 1.17, 2.37], [2.23, 2.71, 7.76], [6.96, 1.21, 0.69], [6.32, 0.88, 2.44], [4.01, 0.19, 3.84], [9.64, 2.53, 1.16], [10.28, 8.45, 7.91], [6.67, 2.43, 3.3], [8.47, 1.39, 7.13], [0.14, 1.44, 9.4], [0.42, 1.53, 0.46], [1.01, 2.77, 9.99], [8.27, 0.8, 4.9], [6.9, 3.27, 0.49], [10.17, 5.54, 4.8], [6.66, 0.01, 10.05], [5.9, 2.31, 1.59]], "N": [[7.67, 1.66, 5.97], [2.29, 9.74, 8.42], [7.0, 6.49, 0.35], [3.32, 5.25, 4.95], [9.06, 7.5, 7.71], [2.63, 4.02, 2.82], [10.03, 8.27, 3.81], [2.26, 4.05, 7.17], [0.78, 4.95, 5.35], [1.74, 1.51, 7.1], [1.51, 7.13, 4.66], [10.52, 0.34, 2.72], [7.52, 4.43, 5.75], [0.59, 5.48, 2.06], [0.68, 7.82, 8.67], [9.93, 6.26, 10.56], [1.56, 5.66, 10.27], [9.02, 6.47, 2.44], [9.41, 10.62, 5.28], [4.93, 3.05, 5.9], [6.07, 7.37, 8.17], [4.78, 5.31, 7.56], [10.52, 5.36, 7.63], [1.49, 9.63, 4.6], [10.36, 9.81, 7.48], [3.09, 7.6, 9.38]], "Si": [[4.83, 0.29, 9.63], [3.88, 4.4, 6.37], [4.16, 8.85, 4.65], [6.57, 2.92, 5.29], [5.86, 5.08, 0.29], [9.14, 2.44, 8.73], [4.18, 1.85, 0.63], [4.25, 10.53, 6.33], [1.03, 0.23, 8.11], [5.42, 5.21, 2.65], [8.15, 9.02, 1.53], [4.27, 5.0, 9.25], [7.65, 7.98, 8.6], [5.03, 7.52, 2.91], [2.9, 0.73, 2.13], [0.22, 6.23, 9.11], [4.69, 8.37, 8.99], [3.15, 3.01, 9.61], [8.87, 3.09, 3.09], [8.53, 5.85, 0.9], [10.52, 9.91, 4.12]]}}, "density": {"method": "It's an input.", "g_per_cm3": 2.11}, "pressure": {"method": "The static pressure at that density, in r²SCAN+rVV10 by our DFT code.", "known_error": "It was within 1.5 GPa of VASP's in 19 films. It depends on the quench, and isn't a prediction of a deposited film's stress.", "gpa": -2.8}, "thermal_conductivity": {"method": "Calculated by the harmonic theory of Allen and Feldman, in r²SCAN+rVV10 without spin, by our plane-wave PAW DFT code. That relaxed the cell's atoms again at its volume, to 0.003 eV/Å, and found its force constants by perturbation theory, at 500 eV and the k-point (¼, ¼, ¼). They were interpolated to 4×4×4 wavevectors. The long-ranged forces of the Born charges are left out in this cell, where the filled and empty levels at that k-point, which may be a defect's, lie within 0.5 eV, and the levels there are smeared by 0.05 eV. A mode's diffusivity sums its couplings to the others by the heat flux, and we gave that sum's delta function a Gaussian's standard deviation of 1.8 meV, which is four spacings of the lower half of the modes. The modes have Bose–Einstein statistics, and the structure is frozen at every temperature. Anharmonicity, the long free paths of sound waves, any electrons' heat and a film's interfaces are left out.", "known_error": "It failed its check, and can read far too low. For 17 films of silicon nitride, silicon and carbon at room temperature, it gave a median 0.7 of the measured value, and 0.4 to 1.0 for eight in ten. It told them apart no better than one constant does. Hydrogenated silicon came out at a third of the measured value, and a bulk diamond-like carbon at under a tenth. Three carbon films read 0.8 to 1.5 at room temperature, and 0.4 to 0.9 at 100 K.", "cautions": ["Some of these results are doubtful; see the notes after them."], "at_300_k_w_per_m_k": 0.975, "along_x_y_and_z_at_300_k_w_per_m_k": [0.983, 1.04, 0.899], "by_temperature_w_per_m_k": {"100 K": 0.389, "150 K": 0.606, "200 K": 0.77, "250 K": 0.889, "300 K": 0.975, "400 K": 1.09, "500 K": 1.15, "600 K": 1.19}, "notes_on_the_results": {"cautions": ["In this cell, halving or doubling the Gaussian changes the value at 100 K by 13%."]}}, "notes_on_the_results": {"remarks": ["2 of the 6 melts ended with crystallites or stacked layers, and are left out."]}, "run_times": ["r²SCAN+rVV10 relaxation, perturbation theory and Allen–Feldman sums in our DFT code (101 atoms): 436 s on 16 vCPUs (AMD EPYC)."]}